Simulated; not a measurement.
{"formula": "C10H24AlNO", "space_group": "P-1", "property": "orbital make-up of the electronic states", "method": {"name": "r²SCAN+rVV10, with Löwdin's projections of the states", "program": "our DFT code", "known_error": "In our tests on 61 crystals, our DFT code and VASP agreed within 0.05 eV on a centre and 1 point on a share nine times in ten, but another choice of orbitals often changes a share by 10 to 60% of itself, and typically moves a centre by 0.1 eV, or by 0.3 for an early metal's d and 0.7 for a metal's p."}, "notes": ["Our DFT code projects the states on free atoms' orbitals, made orthogonal by Löwdin's method, and our own script averages over energy, so counts and shares are approximate.", "A shell's centre is the mean energy of the middle 80% of its filled states, over all its element's atoms, and its marks are the means around their 10% and 90% points. Its count includes its share of the bonds, so a formally empty shell has one too.", "What a shell has below the lowest energy that is counted, as in the 2s bands of N, O and F, is left out, so its count can be short.", "Energies are from the valence-band top, and states are counted down to −12 eV. A shell may have gaps between its marks, so its centre is a mean and needn't be a level. Weight in a distant band can pull a mark far out, and the centre too.", "The shares of the highest filled and the lowest empty state are means over any states that are degenerate with them. Those within 0.3 eV can differ, since a flatter band nearby can outweigh that state.", "The remaining notes are on the crystal's structure and ground state.", "In a crystal of molecules, the gap in r²SCAN+rVV10 was typically 35 to 45% narrower than by G₀W₀ in our tests."], "caution": "Some of these results are doubtful; see the notes after them.", "values": {"filled_shells": {"N 2p": {"electrons_per_atom": 3.0, "centre_eV": -4.75, "lower_mark_eV": -8.4, "upper_mark_eV": -0.9}, "H 1s": {"electrons_per_atom": 0.7, "centre_eV": -4.9, "lower_mark_eV": -8.1, "upper_mark_eV": -2.3}, "Al 3p": {"electrons_per_atom": 0.9, "centre_eV": -3.18, "lower_mark_eV": -8.4, "upper_mark_eV": -0.1}, "C 2p": {"electrons_per_atom": 3.2, "centre_eV": -4.7, "lower_mark_eV": -7.5, "upper_mark_eV": -2.1}, "O 2p": {"electrons_per_atom": 4.7, "centre_eV": -5.23, "lower_mark_eV": -9.2, "upper_mark_eV": -2.3}}, "shares_within_0.3_eV_of_the_valence_band_top_percent": {"C 2p": 60, "H 1s": 18, "Al 3p": 13, "O 2p": 3, "the rest": 6}, "shares_within_0.3_eV_of_the_conduction_band_bottom_percent": {"H 1s": 21, "Al 3p": 14, "N 2p": 14, "C 2p": 11, "O 2p": 8, "the rest": 33}, "shares_of_the_highest_filled_state_percent": {"C 2p": 62, "H 1s": 17, "Al 3p": 11, "O 2p": 4, "the rest": 6}, "shares_of_the_lowest_empty_state_percent": {"H 1s": 40, "C 2p": 11, "N 2p": 2, "O 2p": 2, "Al 3p": 2, "the rest": 42}}, "structure": {"cell": {"a": 8.448, "b": 8.864, "c": 9.529, "alpha": 69.25, "beta": 77.39, "gamma": 61.52}, "sites": [["N", "2i", -0.0198, 0.2755, 0.0525], ["H", "2i", 0.1152, 0.1437, 0.4979], ["H", "2i", 0.1473, 0.7775, 0.7292], ["H", "2i", 0.0648, 0.4027, 0.5988], ["H", "2i", 0.2019, 0.5487, 0.8298], ["H", "2i", 0.2863, -0.0713, 0.5768], ["H", "2i", 0.1998, 0.4626, 0.3172], ["H", "2i", 0.1528, 0.3543, 0.7695], ["H", "2i", 0.1166, 0.3753, 0.121], ["H", "2i", 0.1711, 0.1454, 0.2206], ["H", "2i", 0.291, 0.664, 0.8832], ["H", "2i", 0.144, 0.663, 0.4815], ["H", "2i", 0.321, 0.4929, 0.1419], ["H", "2i", 0.3401, 0.1104, 0.4861], ["H", "2i", 0.2563, 0.2069, 0.0307], ["H", "2i", 0.2985, 0.3261, 0.6065], ["H", "2i", 0.1956, 0.8488, 0.4092], ["H", "2i", 0.4305, 0.8531, 0.806], ["H", "2i", 0.3876, 0.0185, 0.89], ["H", "2i", 0.4271, 0.4191, 0.3102], ["H", "2i", 0.4324, 0.7251, 0.0471], ["H", "2i", 0.3781, 0.8844, 0.1414], ["H", "2i", 0.3707, 0.6287, 0.4531], ["H", "2i", 0.4976, 1.0256, 0.7094], ["H", "2i", 0.4737, 0.3414, 0.7801], ["Al", "2i", 0.0087, 0.8859, 0.1575], ["C", "2i", 0.1736, 0.6777, 0.8408], ["C", "2i", 0.2374, 0.0721, 0.5598], ["C", "2i", 0.2109, 0.114, 0.7085], ["C", "2i", 0.179, 0.3102, 0.6694], ["C", "2i", 0.1409, 0.2472, 0.1101], ["C", "2i", 0.2475, 0.7043, 0.2452], ["C", "2i", 0.2997, 0.5102, 0.2538], ["C", "2i", 0.2373, 0.7126, 0.4056], ["C", "2i", 0.3902, 0.996, 0.7839], ["C", "2i", 0.4032, 0.7468, 0.1577], ["O", "2i", 0.013, 0.106, 0.0357]], "relaxed_in": "r²SCAN+rVV10", "starting_structure": "a measured one from the Crystallography Open Database"}, "ground_state": {"method": "r²SCAN+rVV10", "program": "our DFT code", "energy_above_hull_meV_per_atom": 199, "magnetic_order": "none"}, "notes_on_the_results": {"notes": ["The rest of the states lies in shells that aren't named, such as most elements' outer s, or in no orbital, as between the atoms. At the lowest empty state it is so large that the named shells are a poor description.", "The remaining notes are on the crystal's structure and ground state.", "The crystal's relaxation moved far from the starting structure.", "Its volume ends 10% smaller than in the measured structure from which it began. The calculation leaves out thermal and zero-point expansion."]}, "run_times": {"this_property": ["Our DFT code, r²SCAN+rVV10 single point with density of states (74 atoms, 48 k-points, 448-point k-mesh for the density of states): 2.6 min on 16 vCPUs (AMD EPYC)."]}}